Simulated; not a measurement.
{"formula": "SrMn5P3", "space_group": "Cmcm", "property": "electric field gradients and quadrupole couplings", "method": {"name": "r²SCAN", "program": "dft", "known_error": "In our tests on 74 crystals, none a known magnet or with a U, 83 quadrupole couplings lay typically 10% from the measured ones, but small ones can be far off, and in four salts with nearly degenerate d orbitals Fe's Mössbauer splittings were mostly 1.6 to 3 times too large."}, "notes": ["The gradients are for atoms at rest. Vzz is the tensor's principal value of largest size. A coupling is the size of eQVzz/h, for the isotope's tabulated quadrupole moment Q (Stone, IAEA, INDC(NDS)-0833, 2021). A site's number counts its element's sites in the structure's order.", "The gradients are those of the magnetic state, whose order, uneven filling of the orbitals or slight distortion can give a site a gradient or an asymmetry that the structure's symmetry forbids. Where it makes a site's atoms differ, the largest is given. An NQR line leaves out the hyperfine field of that order, which would split it.", "The remaining notes are on the crystal's structure and ground state.", "r²SCAN can give a metal moments that are too large, or that the real one lacks, and can choose the wrong order.", "r²SCAN's large moments on Mn made several metals' volumes over 5% too large in our tests."], "caution": "Some of these results are doubtful; see the notes after them.", "values": {"sites": {"Sr": {"Vzz_1e21_V_per_m2": -1.95, "asymmetry": 0.17, "isotope": "87Sr", "quadrupole_coupling_size_MHz": 14.3, "highest_NQR_line_MHz": 2.39}, "Mn1": {"Vzz_1e21_V_per_m2": 6.17, "asymmetry": 0.77, "Vzz_axis": "at 68° to its shortest bond (to P)", "isotope": "55Mn", "quadrupole_coupling_size_MHz": 49.2, "highest_NQR_line_MHz": 13.5}, "Mn2": {"Vzz_1e21_V_per_m2": -5.94, "asymmetry": 0.06, "Vzz_axis": "along b (towards a neighbouring P)", "isotope": "55Mn", "quadrupole_coupling_size_MHz": 47.4, "highest_NQR_line_MHz": 14.2}, "Mn3": {"Vzz_1e21_V_per_m2": -5.82, "asymmetry": 0.26, "Vzz_axis": "along c (towards a neighbouring Mn)", "isotope": "55Mn", "quadrupole_coupling_size_MHz": 46.4, "highest_NQR_line_MHz": 13.7}, "P1": {"Vzz_1e21_V_per_m2": 1.53, "asymmetry": 0.55}, "P2": {"Vzz_1e21_V_per_m2": -1.33, "asymmetry": 0.54}}}, "structure": {"cell": {"a": 3.874, "b": 12.595, "c": 11.832}, "sites": [["Sr", "4c", 0, 0.1616, 0.25], ["Mn", "4a", 0, 0, 0], ["Mn", "8f", 0, 0.1949, 0.5594], ["Mn", "8f", 0, 0.4448, 0.1419], ["P", "4c", 0, 0.8815, 0.25], ["P", "8f", 0, 0.3788, 0.5477]], "relaxed_in": "r²SCAN", "starting_structure": "a guess, made by putting other elements into another crystal's structure, and relaxing or resizing it with learned potentials"}, "ground_state": {"method": "r²SCAN", "program": "dft", "energy_above_hull_meV_per_atom": 66, "magnetic_order": "antiferromagnetic"}, "notes_on_the_results": {"notes": ["By Löwdin's projections, Mn1's d orbitals hold 5.71 electrons, and dxy + dx²−y² − (dxz + dyz)/2 − dz² is +0.21, with z along the axis of Vzz; Mn2's d orbitals hold 5.75 electrons, and dxy + dx²−y² − (dxz + dyz)/2 − dz² is −0.21, with z along the axis of Vzz; Mn3's d orbitals hold 5.79 electrons, and dxy + dx²−y² − (dxz + dyz)/2 − dz² is −0.21, with z along the axis of Vzz. These counts move charge from anions to cations, so they compare only between sites with like neighbours, and to about 0.03 electron. A positive imbalance makes Vzz more positive, but uneven p orbitals, which aren't counted, often outweigh it.", "At Sr, P1 and P2, a coarser mesh of k-points may change the gradient by up to a quarter, or by 0.04 × 10²¹ V/m² where it is small."]}, "run_times": {"this_property": ["r²SCAN single point with electric field gradients, 2 runs (36 atoms, spin-polarised): 99 s (108 k-points) and 2.2 min (180 k-points) on 16 vCPUs (Intel Xeon).", "r²SCAN single point (36 atoms, 162 k-points, spin-polarised): 60 s on 16 vCPUs (AMD EPYC).", "Together these used 78 vCPU-minutes."]}}